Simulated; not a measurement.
{"formula": "Sr2PtCu", "space_group": "R3m", "property": "plasma frequency and Fermi velocity", "method": {"name": "r²SCAN+rVV10", "program": "The DFT code and BoltzTraP2 26.3.1", "known_error": "In our tests on 28 metals, its plasma frequencies missed the measured ones by 13% in the median and were mostly too high, most of all in the magnets Fe and FeSn, at 1.7 and 2.6 times the measured."}, "notes": ["BoltzTraP2 interpolated the bands from 169 irreducible k-points. The sums over the Fermi surface are at 300 K, without spin–orbit coupling. The plasma frequency is Drude's, unscreened. All electrons are taken to have one mean free path λ, which isn't calculated. Correlations that make electrons heavier are left out."], "caution": "The crystal's structure or ground state is in some doubt; see the notes after the results.", "structure": {"cell": {"a": 4.34, "c": 23.147}, "sites": [["Sr", "3a", 0, 0, 0], ["Sr", "3a", 0, 0, 0.1671], ["Pt", "3a", 0, 0, 0.4166], ["Cu", "3a", 0, 0, 0.7504]], "relaxed_in": "r²SCAN+rVV10", "starting_structure": "a calculated one from the Alexandria database"}, "values": {"plasma_frequency_eV": 4.09, "rms_fermi_velocity_1e5_m_per_s": 5.46, "resistivity_times_mean_free_path_1e-16_ohm_m2": 16.8, "lowest_plasma_frequency_eV": 3.81, "highest_plasma_frequency_eV": 4.23, "resistivity_times_mean_free_path_along_best_axis_1e-16_ohm_m2": 15.4, "resistivity_times_mean_free_path_along_worst_axis_1e-16_ohm_m2": 20.8}, "ground_state": {"method": "r²SCAN+rVV10", "program": "dft", "energy_above_hull_meV_per_atom": 36, "magnetic_order": "none"}, "notes_on_the_results": {"notes": ["The plasma frequency is 4.23 eV in the ab plane and 3.81 along c, with a root mean square of 4.09. On their own k-mesh, these sums have 0.68 states per eV and atom at the Fermi level.", "The resistivity times λ is 15.4 × 10⁻¹⁶ Ω m² in the ab plane and 20.8 along c, with a harmonic mean of 16.8.", "The remaining notes are on the crystal's structure and ground state.", "Another structure of this formula, one from OQMD in space group P2_1/m, lies 30 meV per atom below the crystal."]}, "run_times": {"this_property": ["r²SCAN+rVV10 single point with band energies, 2 runs (4 atoms, 392 k-points): 25 s (bands at 66 k-points) and 38 s (bands at 169 k-points) on 4 vCPUs (Intel Xeon).", "r²SCAN+rVV10 single point with band energies (4 atoms, 392 k-points, bands at 320 k-points): 7 s on 16 vCPUs (AMD EPYC).", "BoltzTraP2, band interpolation and Boltzmann transport, 2 runs (4 atoms, 2 bands): 6 s (66 irreducible k-points) and 6 s (169 irreducible k-points) on 4 vCPUs (AMD EPYC).", "Together these used 6.9 vCPU-minutes."]}}